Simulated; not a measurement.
{"series": "Gases in amorphous HfSiO₄", "what_changes": "the gas", "about": "These values are gathered from the members' own records, and the series may have further members that aren't given here. A pair of members is compared in the methods that have both. The methods disagree on it if two put it in opposite orders, each by more than any stated margin, and it's otherwise too close to tell if one is within that margin. Signs are counted likewise. A percentage is null where the mean size is within the margin. Agreement between methods doesn't show that they're right.", "quantities": [{"quantity": "the energy of solution at the lowest site, above the free gas, in eV", "methods_and_checks": ["Plane-wave PAW DFT in VASP 6.6.1, at Γ, as medians over up to five periodic amorphous cells of about 100 to 150 atoms, each with one whole, neutral molecule or atom of the gas. The cells were quenched by a learned potential, or built by bond switching with an assumed chemistry, and then relaxed by DFT. A learned potential proposed the sites and paths, with N₂ standing in for O₂ and NO, and r²SCAN+rVV10 converged those that decide. The other methods are single points at its structures, and r²SCAN alone lacks long-range dispersion. There is no zero-point or thermal term. Only the whole gas is followed. One that reacts with a film may be held more tightly, or pass through in another form, which these values leave out. r²SCAN+rVV10's medians, with zero-point energy, were compared with measurements by marks that were set beforehand. For He, Ne, H₂, O₂, Ar and N₂ in plain, melt-quenched amorphous SiO₂ they're 0.07 eV from silica glass's heats of solution on average, and five bind too strongly. That passes the mark of 0.1 eV, but is 64% of their mean size, so it shows little more than that they're small. SiO₂ of ordinary density that was built by bond switching does the same. No other member was checked."], "members": [{"member": "He", "note": "In 5 of 5 cells, r²SCAN+rVV10 gives -0.03, -0.03, -0.05, -0.05 and -0.05.", "r²SCAN+rVV10": -0.05, "rev-vdW-DF2": -0.06, "PBE0-D3(BJ)": -0.06, "r²SCAN": -0.01}, {"member": "Ne", "note": "In 5 of 5 cells, r²SCAN+rVV10 gives -0.14, -0.15, -0.18, -0.16 and -0.17.", "r²SCAN+rVV10": -0.16, "rev-vdW-DF2": -0.12, "PBE0-D3(BJ)": -0.11, "r²SCAN": -0.07}, {"member": "Ar", "note": "In 5 of 5 cells, r²SCAN+rVV10 gives 0.03, -0.02, -0.25, -0.32 and -0.35.", "r²SCAN+rVV10": -0.25, "rev-vdW-DF2": -0.17, "PBE0-D3(BJ)": -0.19, "r²SCAN": 0.01}, {"member": "Kr", "note": "In 5 of 5 cells, r²SCAN+rVV10 gives 0.22, 0.14, -0.22, -0.38 and -0.41.", "r²SCAN+rVV10": -0.22, "rev-vdW-DF2": -0.12, "PBE0-D3(BJ)": -0.19, "r²SCAN": 0.11}, {"member": "H₂", "note": "In 5 of 5 cells, r²SCAN+rVV10 gives -0.09, -0.16, -0.29, -0.16 and -0.21.", "r²SCAN+rVV10": -0.16, "rev-vdW-DF2": -0.17, "PBE0-D3(BJ)": -0.19, "r²SCAN": -0.07}, {"member": "H₂O", "note": "In 5 of 5 cells, r²SCAN+rVV10 gives -1.37, -1.27, -1.80, -1.35 and -1.40. Doubts: the gas sometimes reacted with the film in the learned potential.", "r²SCAN+rVV10": -1.37, "rev-vdW-DF2": -1.25, "PBE0-D3(BJ)": -1.26, "r²SCAN": -1.15}, {"member": "N₂", "note": "In 5 of 5 cells, r²SCAN+rVV10 gives -0.03, -0.04, -0.34, -0.38 and -0.48.", "r²SCAN+rVV10": -0.34, "rev-vdW-DF2": -0.26, "PBE0-D3(BJ)": -0.31, "r²SCAN": -0.04}, {"member": "O₂", "note": "In 5 of 5 cells, r²SCAN+rVV10 gives -0.17, -0.20, -0.36, -0.35 and -0.41.", "r²SCAN+rVV10": -0.35, "rev-vdW-DF2": -0.26, "PBE0-D3(BJ)": -0.22, "r²SCAN": -0.09}], "agreement": {"margin": 0.05, "all methods but r²SCAN": {"on_each_member's_sign": {"agree": 7, "disagree": 0, "too_close_to_tell": 1}, "on_each_pair's_order": {"agree": 17, "disagree": 0, "too_close_to_tell": 11}}, "all methods": {"on_each_member's_sign": {"agree": 4, "disagree": 1, "too_close_to_tell": 3}, "on_each_pair's_order": {"agree": 10, "disagree": 5, "too_close_to_tell": 13}}, "rev-vdW-DF2 against r²SCAN+rVV10": {"on_each_member's_sign": {"agree": 7, "disagree": 0, "too_close_to_tell": 1}, "on_each_pair's_order": {"agree": 21, "disagree": 0, "too_close_to_tell": 7}, "mean_difference": 0.0613, "mean_absolute_difference_as_percent_of_the_mean_size": 18.3, "mean_absolute_difference_in_changes_between_members_as_percent_of_their_mean_size": 15.0}, "PBE0-D3(BJ) against r²SCAN+rVV10": {"on_each_member's_sign": {"agree": 7, "disagree": 0, "too_close_to_tell": 1}, "on_each_pair's_order": {"agree": 19, "disagree": 0, "too_close_to_tell": 9}, "mean_difference": 0.0463, "mean_absolute_difference_as_percent_of_the_mean_size": 15.5, "mean_absolute_difference_in_changes_between_members_as_percent_of_their_mean_size": 17.0}, "r²SCAN against r²SCAN+rVV10": {"on_each_member's_sign": {"agree": 4, "disagree": 1, "too_close_to_tell": 3}, "on_each_pair's_order": {"agree": 13, "disagree": 5, "too_close_to_tell": 10}, "mean_difference": 0.199, "mean_absolute_difference_as_percent_of_the_mean_size": 54.8, "mean_absolute_difference_in_changes_between_members_as_percent_of_their_mean_size": 33.7}}}, {"quantity": "the barrier to permeation, which is the highest energy on the lowest endless path minus the free gas's, in eV", "methods_and_checks": ["Plane-wave PAW DFT in VASP 6.6.1, at Γ, as medians over up to five periodic amorphous cells of about 100 to 150 atoms, each with one whole, neutral molecule or atom of the gas. The cells were quenched by a learned potential, or built by bond switching with an assumed chemistry, and then relaxed by DFT. A learned potential proposed the sites and paths, with N₂ standing in for O₂ and NO, and r²SCAN+rVV10 converged those that decide. The other methods are single points at its structures, and r²SCAN alone lacks long-range dispersion. There is no zero-point or thermal term. Only the whole gas is followed. One that reacts with a film may be held more tightly, or pass through in another form, which these values leave out. r²SCAN+rVV10's medians, with zero-point energy, were compared with measurements by marks that were set beforehand. Plain, melt-quenched amorphous SiO₂ passes, against silica glass. For He, Ne, H₂, O₂, Ar and N₂ the barriers to diffusion are off by 0.11 eV (14%) on average, and the permeabilities, at 200 to 1,000 °C, by a factor of 5. With Kr too, the permeabilities' activation energies are off by 0.16 eV (19%). Ar's barriers are too high, and O₂'s and N₂'s too low. SiO₂ of ordinary density that was built by bond switching is too open: its permeabilities are about 30 times too high, and their activation energies just miss their mark of 25%. A looser set of four barriers to diffusion, whose real films may differ from these cells, is off by 44%, and misses its mark of 35%. He's in amorphous ZrSiO₄ is within 1%, and water's is too low by under 10% in SiO₂ and by about a quarter in porous SiCOH, but H₂'s in hydrogenated carbon is six times too high. Against membranes that probably have pores or defects, with no mark, the activation energies of He and H₂ in SiC:H are six to eight times too high, and in the most methylated SiCOH, He's is about 20% too high and CO₂'s a third of the measured one. So a deposited film may pass a gas far more easily than these cells do. No other member was checked."], "members": [{"member": "He", "note": "In 5 of 5 cells, r²SCAN+rVV10 gives 0.50, 0.47, 0.71, 0.23 and 0.29.", "r²SCAN+rVV10": 0.47, "rev-vdW-DF2": 0.53, "PBE0-D3(BJ)": 0.5, "r²SCAN": 0.53}, {"member": "Ne", "note": "In 5 of 5 cells, r²SCAN+rVV10 gives 0.79, 0.75, 1.19, 0.38 and 0.43.", "r²SCAN+rVV10": 0.75, "rev-vdW-DF2": 0.94, "PBE0-D3(BJ)": 0.96, "r²SCAN": 0.9}, {"member": "Ar", "note": "In 5 of 5 cells, r²SCAN+rVV10 gives 2.02, 2.22, 2.15, 1.35 and 1.42.", "r²SCAN+rVV10": 2.02, "rev-vdW-DF2": 2.17, "PBE0-D3(BJ)": 2.11, "r²SCAN": 2.33}, {"member": "Kr", "note": "In 5 of 5 cells, r²SCAN+rVV10 gives 2.66, 2.96, 2.66, 1.84 and 1.99.", "r²SCAN+rVV10": 2.66, "rev-vdW-DF2": 2.75, "PBE0-D3(BJ)": 2.67, "r²SCAN": 3.03}, {"member": "H₂", "note": "In 5 of 5 cells, r²SCAN+rVV10 gives 0.71, 0.55, 0.73, 0.31 and 0.41.", "r²SCAN+rVV10": 0.55, "rev-vdW-DF2": 0.63, "PBE0-D3(BJ)": 0.53, "r²SCAN": 0.67}, {"member": "H₂O", "note": "In 5 of 5 cells, r²SCAN+rVV10 gives 0.66, 0.32, 0.64, -0.02 and 0.16. Doubts: the gas sometimes reacted with the film in the learned potential; a lower path may have been missed; a cell's value is only a lower bound; a cell's highest top wasn't reached; a cell's value may be too low.", "r²SCAN+rVV10": 0.32, "rev-vdW-DF2": 0.58, "PBE0-D3(BJ)": 0.38, "r²SCAN": 0.55}, {"member": "N₂", "note": "In 5 of 5 cells, r²SCAN+rVV10 gives 1.83, 1.76, 1.78, 1.10 and 1.22. Doubts: a relaxation failed.", "r²SCAN+rVV10": 1.76, "rev-vdW-DF2": 1.9, "PBE0-D3(BJ)": 1.8, "r²SCAN": 2.07}, {"member": "O₂", "note": "In 5 of 5 cells, r²SCAN+rVV10 gives 1.40, 1.29, 1.40, 0.74 and 0.90. Doubts: a relaxation failed.", "r²SCAN+rVV10": 1.29, "rev-vdW-DF2": 1.5, "PBE0-D3(BJ)": 1.49, "r²SCAN": 1.58}], "agreement": {"margin": 0.05, "all methods but r²SCAN": {"on_each_member's_sign": {"agree": 8, "disagree": 0}, "on_each_pair's_order": {"agree": 25, "disagree": 0, "too_close_to_tell": 3}}, "all methods": {"on_each_member's_sign": {"agree": 8, "disagree": 0}, "on_each_pair's_order": {"agree": 25, "disagree": 0, "too_close_to_tell": 3}}, "rev-vdW-DF2 against r²SCAN+rVV10": {"on_each_member's_sign": {"agree": 8, "disagree": 0}, "on_each_pair's_order": {"agree": 26, "disagree": 0, "too_close_to_tell": 2}, "mean_difference": 0.147, "mean_absolute_difference_as_percent_of_the_mean_size": 12.0, "mean_absolute_difference_in_changes_between_members_as_percent_of_their_mean_size": 8.3}, "PBE0-D3(BJ) against r²SCAN+rVV10": {"on_each_member's_sign": {"agree": 8, "disagree": 0}, "on_each_pair's_order": {"agree": 27, "disagree": 0, "too_close_to_tell": 1}, "mean_difference": 0.0775, "mean_absolute_difference_as_percent_of_the_mean_size": 6.7, "mean_absolute_difference_in_changes_between_members_as_percent_of_their_mean_size": 9.8}, "r²SCAN against r²SCAN+rVV10": {"on_each_member's_sign": {"agree": 8, "disagree": 0}, "on_each_pair's_order": {"agree": 27, "disagree": 0, "too_close_to_tell": 1}, "mean_difference": 0.23, "mean_absolute_difference_as_percent_of_the_mean_size": 18.7, "mean_absolute_difference_in_changes_between_members_as_percent_of_their_mean_size": 12.9}}}, {"quantity": "the barrier to diffusion, which is the highest energy on the lowest endless path minus the lowest site's, in eV", "methods_and_checks": ["Plane-wave PAW DFT in VASP 6.6.1, at Γ, as medians over up to five periodic amorphous cells of about 100 to 150 atoms, each with one whole, neutral molecule or atom of the gas. The cells were quenched by a learned potential, or built by bond switching with an assumed chemistry, and then relaxed by DFT. A learned potential proposed the sites and paths, with N₂ standing in for O₂ and NO, and r²SCAN+rVV10 converged those that decide. The other methods are single points at its structures, and r²SCAN alone lacks long-range dispersion. There is no zero-point or thermal term. Only the whole gas is followed. One that reacts with a film may be held more tightly, or pass through in another form, which these values leave out. r²SCAN+rVV10's medians, with zero-point energy, were compared with measurements by marks that were set beforehand. Plain, melt-quenched amorphous SiO₂ passes, against silica glass. For He, Ne, H₂, O₂, Ar and N₂ the barriers to diffusion are off by 0.11 eV (14%) on average, and the permeabilities, at 200 to 1,000 °C, by a factor of 5. With Kr too, the permeabilities' activation energies are off by 0.16 eV (19%). Ar's barriers are too high, and O₂'s and N₂'s too low. SiO₂ of ordinary density that was built by bond switching is too open: its permeabilities are about 30 times too high, and their activation energies just miss their mark of 25%. A looser set of four barriers to diffusion, whose real films may differ from these cells, is off by 44%, and misses its mark of 35%. He's in amorphous ZrSiO₄ is within 1%, and water's is too low by under 10% in SiO₂ and by about a quarter in porous SiCOH, but H₂'s in hydrogenated carbon is six times too high. Against membranes that probably have pores or defects, with no mark, the activation energies of He and H₂ in SiC:H are six to eight times too high, and in the most methylated SiCOH, He's is about 20% too high and CO₂'s a third of the measured one. So a deposited film may pass a gas far more easily than these cells do. No other member was checked."], "members": [{"member": "He", "note": "In 5 of 5 cells, r²SCAN+rVV10 gives 0.52, 0.50, 0.76, 0.28 and 0.34.", "r²SCAN+rVV10": 0.5, "rev-vdW-DF2": 0.55, "PBE0-D3(BJ)": 0.53, "r²SCAN": 0.51}, {"member": "Ne", "note": "In 5 of 5 cells, r²SCAN+rVV10 gives 0.93, 0.90, 1.37, 0.53 and 0.60.", "r²SCAN+rVV10": 0.9, "rev-vdW-DF2": 0.98, "PBE0-D3(BJ)": 1.0, "r²SCAN": 0.93}, {"member": "Ar", "note": "In 5 of 5 cells, r²SCAN+rVV10 gives 2.00, 2.25, 2.41, 1.67 and 1.76.", "r²SCAN+rVV10": 2.0, "rev-vdW-DF2": 2.04, "PBE0-D3(BJ)": 2.02, "r²SCAN": 2.04}, {"member": "Kr", "note": "In 5 of 5 cells, r²SCAN+rVV10 gives 2.44, 2.83, 2.88, 2.22 and 2.41.", "r²SCAN+rVV10": 2.44, "rev-vdW-DF2": 2.45, "PBE0-D3(BJ)": 2.44, "r²SCAN": 2.49}, {"member": "H₂", "note": "In 5 of 5 cells, r²SCAN+rVV10 gives 0.80, 0.71, 1.02, 0.47 and 0.62.", "r²SCAN+rVV10": 0.71, "rev-vdW-DF2": 0.74, "PBE0-D3(BJ)": 0.72, "r²SCAN": 0.73}, {"member": "H₂O", "note": "In 5 of 5 cells, r²SCAN+rVV10 gives 2.03, 1.59, 2.44, 1.33 and 1.56. Doubts: the gas sometimes reacted with the film in the learned potential; a lower path may have been missed; a cell's value is only a lower bound; a cell's highest top wasn't reached; a cell's value may be too low.", "r²SCAN+rVV10": 1.59, "rev-vdW-DF2": 1.64, "PBE0-D3(BJ)": 1.56, "r²SCAN": 1.59}, {"member": "N₂", "note": "In 5 of 5 cells, r²SCAN+rVV10 gives 1.86, 1.80, 2.13, 1.47 and 1.70. Doubts: a relaxation failed.", "r²SCAN+rVV10": 1.8, "rev-vdW-DF2": 1.82, "PBE0-D3(BJ)": 1.79, "r²SCAN": 1.81}, {"member": "O₂", "note": "In 5 of 5 cells, r²SCAN+rVV10 gives 1.56, 1.49, 1.76, 1.08 and 1.31. Doubts: a relaxation failed.", "r²SCAN+rVV10": 1.49, "rev-vdW-DF2": 1.53, "PBE0-D3(BJ)": 1.49, "r²SCAN": 1.5}], "agreement": {"margin": 0.05, "all methods but r²SCAN": {"on_each_member's_sign": {"agree": 8, "disagree": 0}, "on_each_pair's_order": {"agree": 28, "disagree": 0}}, "all methods": {"on_each_member's_sign": {"agree": 8, "disagree": 0}, "on_each_pair's_order": {"agree": 28, "disagree": 0}}, "rev-vdW-DF2 against r²SCAN+rVV10": {"on_each_member's_sign": {"agree": 8, "disagree": 0}, "on_each_pair's_order": {"agree": 28, "disagree": 0}, "mean_difference": 0.04, "mean_absolute_difference_as_percent_of_the_mean_size": 2.8, "mean_absolute_difference_in_changes_between_members_as_percent_of_their_mean_size": 3.1}, "PBE0-D3(BJ) against r²SCAN+rVV10": {"on_each_member's_sign": {"agree": 8, "disagree": 0}, "on_each_pair's_order": {"agree": 28, "disagree": 0}, "mean_difference": 0.015, "mean_absolute_difference_as_percent_of_the_mean_size": 1.7, "mean_absolute_difference_in_changes_between_members_as_percent_of_their_mean_size": 5.2}, "r²SCAN against r²SCAN+rVV10": {"on_each_member's_sign": {"agree": 8, "disagree": 0}, "on_each_pair's_order": {"agree": 28, "disagree": 0}, "mean_difference": 0.0213, "mean_absolute_difference_as_percent_of_the_mean_size": 1.5, "mean_absolute_difference_in_changes_between_members_as_percent_of_their_mean_size": 2.5}}}]}